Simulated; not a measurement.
{"step": "(EtCp)* → cyclo[C(CHCH3)CHCHCHCH]* + H*", "abbreviations": {"EtCp": "ethylcyclopentadienyl, C7H9"}, "face": "NiSi(010)", "about": "Part of a network of reactions for the thermal atomic layer deposition of NiSi on itself. The slab was cut from the crystal at rev-vdW-DF2's lattice (a = 5.156, b = 3.364, c = 5.600 Å), and is 6.7 Å thick, with its lowest 40% of atoms held and Ni and Si outermost. In rev-vdW-DF2 its surface energy is 16% above that of the lowest face that was tried, (111), at chemical potentials midway between those of the film's equilibria with its two neighbouring solids. In rev-vdW-DF2's tests of this slab with Cl, CO and an adatom, a finer k-mesh than the energies' moved an energy of adsorption by up to 0.01 eV (0.9%), a wider cell (where the site was the same) by 0.05 eV (3.9%), and more held layers by 0.03 eV (2.3%), where the percentages are of those energies' mean size. Large adsorbates in the wide cell also shift the top atoms sideways, by up to 0.5 Å, which those tests don't cover. ", "method": "Plane-wave PAW DFT in our DFT code. rev-vdW-DF2 made the structures and vibrations, from starts that learned potentials proposed, and r²SCAN+rVV10, optB88-vdW and RPBE are single points on those structures. optB88-vdW is close kin to rev-vdW-DF2, so their agreement shows little, and RPBE has no dispersion, so it binds large fragments too weakly. A star marks what is adsorbed. Each fragment is alone in its cell on a clean face, where a film that grows is crowded and rough. Energies are electronic, with no zero-point energy unless they say so. The slab is Ni40Si40, with its lowest 32 atoms held, in a cell of 1.16 nm² by 25 Å, with a dipole correction. Its k-mesh is 2×2 shifted for structures and 3×3 shifted for energies, which are extrapolated from a Gaussian smearing of 0.2 eV. Each energy had a search for lower electronic states. rev-vdW-DF2's also tested for a magnet, and the other methods have spin only where it found one. Wavenumbers are with the slab held still, so by the reduced mass the stretch of a bond to one of its atoms is too low, by up to about half where that atom is much the lighter. Reactants and products are each at their lowest found, and apart, from runs that aren't among those timed here. Atoms count as bonded within 1.22 times the sum of their covalent radii plus 0.1 Å, and hollows of different stacking aren't told apart.", "search": "The learned potential PET-MAD began 18 scans and 40 guesses with the bonds half made, and refined the lowest, which it also tried at 24 other places. Another learned potential climbed from 32 copies of the lowest tops. DFT tried 3 of the lowest paths, and a lower one may exist. Moves between sites and conformers are taken to be faster than the step. One calculator jumped between all these structures, which is the likely cause of any warning on its trajectory's energy.", "known_errors": ["Against 15 barriers of small molecules on Ru, Rh, Ir and NiAl, derived from measurements (three are those of functionals that match molecular beams, one of them RPBE), the mean absolute error was 0.41 eV (46% of the mean size) in rev-vdW-DF2, 0.50 (55%) in r²SCAN+rVV10, 0.35 (39%) in optB88-vdW and 0.16 (18%) in RPBE. On average rev-vdW-DF2 put the 7 from the gas 0.56 eV (77%) too low, the 5 splittings on the surface 0.29 eV (31%) too low and the 3 recombinations 0.28 eV (22%) too high. In rev-vdW-DF2, 29 differences between them of over 0.2 eV (0.87 on average) were 58% off, and 86% had the right sign. So rev-vdW-DF2 missed our pass mark (0.2 eV and 25%, with differences under 50% off and 85% right in sign). RPBE met it. Trends between faces are barely tested. No measured case had a halogen, a precursor or a large ligand, or was on Mo or a silicide.", "A random 162 steps were searched again on PET-MAD alone, about three times as hard and from another seed. In rev-vdW-DF2 its top was over 0.1 eV lower (about 14% of a typical barrier) in 24, and that much higher in 11. Only 10 of the lower ones were converged saddles that lead to the products, and those were at most 0.5 eV lower.", "As a test of the program alone, VASP made r²SCAN+rVV10 single points on the same structures for 1099 steps of smaller fragments without spin. Its barriers differed from our DFT code's by a mean 0.004 eV (0.6% of their mean size), and by at most 0.03."], "outcome": "The top is a saddle that was converged on DFT's forces, with a negative curvature along its mode. DFT relaxations from its two sides gave the structures before and after it. Those could stop at 0.05 eV/Å, so either may be a shelf and no true minimum.", "top_above_the_reactants_eV": {"rev-vdW-DF2": 0.74, "r²SCAN+rVV10": 0.74, "optB88-vdW": 0.73, "RPBE": 0.8, "range": "0.07 eV, 9% of their mean size (0.01 eV without RPBE)"}, "reaction_energy_eV": {"rev-vdW-DF2": -0.48, "r²SCAN+rVV10": -0.67, "optB88-vdW": -0.46, "RPBE": -0.29, "range": "0.38 eV, 80% of their mean size (0.21 eV without RPBE)", "signs": "agree"}, "rates": {"about": "By transition-state theory, at kT/h over the highest in free energy of the top and the two sides, with no tunnelling, diffusion or count of equivalent paths. Where two fragments meet, a constant is per site, and is to be multiplied by both coverages. The adsorbate's atoms vibrate harmonically on a rigid slab, with imaginary modes and those under 50 cm⁻¹ raised to that, which understates the entropy of what is loosely bound.", "°C": [200, 300, 400], "forward": {"rev-vdW-DF2_zero_point_change_to_the_top_eV": -0.18, "rev-vdW-DF2_prefactor_over_the_top_at_300_°C_per_s": "1.8e+13", "log10_rate_constant_per_s": {"rev-vdW-DF2": [7.2, 8.3, 9.1], "r²SCAN+rVV10": [7.2, 8.3, 9.1], "optB88-vdW": [7.3, 8.4, 9.2], "RPBE": [6.6, 7.8, 8.7], "range": [0.7, 0.6, 0.5], "range_without_RPBE": [0.1, 0.1, 0.1]}}, "backward": {"rev-vdW-DF2_zero_point_change_to_the_top_eV": -0.08, "rev-vdW-DF2_prefactor_over_the_top_at_300_°C_per_s": "2.2e+13", "log10_rate_constant_per_s": {"rev-vdW-DF2": [1.1, 3.3, 4.9], "r²SCAN+rVV10": [-1.0, 1.6, 3.4], "optB88-vdW": [1.5, 3.6, 5.1], "RPBE": [2.5, 4.5, 5.8], "range": [3.5, 2.9, 2.4], "range_without_RPBE": [2.5, 2.0, 1.7]}}}, "in_rev-vdW-DF2": {"apart": {"(EtCp)*": "C to 1 Si (×3); C to 1 Ni (×2)", "cyclo[C(CHCH3)CHCHCHCH]*": "C to 1 Si (×3); C to 1 Ni (×2)", "H*": "H to 1 Si"}, "along_the_path": {"before": {"eV_against_the_top_on_the_structures_mesh": -0.26, "parting_C5–H6_Å": 1.12, "bonded": "C to 1 Ni; C to 1 Si (×2)"}, "top": {"eV_against_the_top_on_the_structures_mesh": 0.0, "parting_C5–H6_Å": 1.53, "bonded": "H to 1 Si; C to 1 Ni (×2); C to 1 Si (×2)"}, "after": {"eV_against_the_top_on_the_structures_mesh": -0.18, "parting_C5–H6_Å": 2.26, "bonded": "H to 1 Si; C to 1 Ni (×2); C to 1 Si (×2)"}}, "at_the_top": {"bonds_to_the_slab_Å": {"H6–Si(s)": [1.62], "C9–Ni(s)": [2.34], "C11–Ni(s)": [2.16], "C13–Si(s)": [1.92], "C15–Si(s)": [2.0]}, "own_bonds_Å": {"C1–C5": 1.5, "C5–C8": 1.39, "C8–C9": 1.43, "C9–C11": 1.41, "C11–C13": 1.52, "C8–C15": 1.5, "C13–C15": 1.55}, "bader_charge_e": -1.48, "bader_charges_e": {"C1": 0.02, "C5": -0.03, "C8": -0.01, "C9": -0.09, "C11": -0.14, "C13": -0.58, "C15": -0.53}, "work_function_eV": {"clean": 5.01, "with_it": 4.11}, "d_band_centre_of_the_bonded_atoms_when_clean_eV": -1.77, "largest_move_of_a_slab_atom_Å": 0.33, "wavenumbers_cm-1": "711i 86 121 139 151 170 211 256 334 389 452 463 582 625 647 729 741 784 849 855 870 911 941 965 972 1000 1009 1055 1064 1143 1184 1197 1250 1303 1317 1353 1393 1414 1420 1551 2844 2949 2953 2969 3012 3029 3083 3109", "structure_Å": "C1 0.00 0.00 3.08; H2 -0.69 -0.31 2.27; H3 -0.37 -0.46 4.01; H4 -0.08 1.09 3.18; C5 1.42 -0.42 2.80; H6 1.65 0.34 1.50; H7 2.20 0.15 3.31; C8 1.75 -1.71 2.41; C9 3.08 -2.23 2.37; H10 3.94 -1.70 2.77; C11 3.06 -3.60 2.07; H12 3.83 -4.31 2.38; C13 1.64 -4.04 1.75; H14 1.25 -4.85 2.39; C15 0.82 -2.73 1.83; H16 -0.11 -2.85 2.42; Si(s) 2.19 0.66 0.00; Ni(s) 3.75 -2.78 0.20; Si(s) 2.14 -4.51 -0.04; Si(s) 0.09 -2.07 0.08"}}, "run_times": ["a search for a fragment's poses with the learned potential PET-MAD (96 atoms): 971 s on 16 vCPUs (Intel Xeon).", "a search for a step's saddles with the learned potential PET-MAD (96 atoms): 1,150 s on 16 vCPUs (Intel Xeon).", "rev-vdW-DF2 search for a saddle and its ends in our DFT code, with the learned potential PET-MAD choosing the steps, 2 runs (96 atoms): 551 to 640 s each on 16 vCPUs (AMD EPYC, Intel Xeon).", "rev-vdW-DF2 relaxation of a slab in our DFT code (80 atoms): 40 s on 16 vCPUs (Intel Xeon).", "rev-vdW-DF2 single point on a slab in our DFT code, with a search for lower electronic states, 3 runs (80 to 96 atoms): 38 to 545 s each on 16 vCPUs (Intel Xeon).", "r²SCAN+rVV10 single point on a slab in our DFT code, with a search for lower electronic states, 2 runs (80 to 96 atoms): 146 to 477 s each on 16 vCPUs (AMD EPYC, Intel Xeon).", "optB88-vdW single point on a slab in our DFT code, with a search for lower electronic states, 2 runs (80 to 96 atoms): 35 to 72 s each on 16 vCPUs (AMD EPYC).", "RPBE single point on a slab in our DFT code, with a search for lower electronic states, 2 runs (80 to 96 atoms): 28 to 89 s each on 16 vCPUs (AMD EPYC, Intel Xeon).", "searches for saddles and their ends with a learned potential, and not DFT (96 atoms): 27 s on one shared H100.", "rev-vdW-DF2 force constants of an adsorbate by finite differences in our DFT code, 3 runs (96 atoms): 1,031 to 1,658 s each on 16 vCPUs (Intel Xeon)."]}